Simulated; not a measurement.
{"formula": "Ba3Cr2SbO9", "space_group": "Ama2", "property": "relaxed structure and formation energy", "method": {"name": "r²SCAN+U (U = 1 eV on Cr)", "program": "dft", "known_error": "On oxides and halides with a U in our tests, it missed measured formation enthalpies by 0.03 eV per atom and volumes by 1% on average. Its competing phases and elements may have used any of our builds. Put on one zero, their energies agreed within 0.13 meV per atom in nine of ten, but about one magnetic run in fifty ended in another state."}, "notes": ["A learned potential took the relaxation's first steps, and DFT finished it. No distortion of lower symmetry was looked for, except any that an order of spins or orbitals brings, so the crystal may be unstable against one.", "The values with spin–orbit coupling rest on a further run, with no atom moved and the spins started along c. All the others leave it out.", "The hull is built from a list of measured and predicted phases of these elements, in the same method. Most of those were relaxed by a learned potential and then loosely by DFT, which in a few left the potential's cell as it was.", "The energies of the metals with a U, and of O₂, F₂ and Cl₂, each have a shift that is fitted to measured formation enthalpies.", "A label such as Ba1 counts that element's sites, in the structure's order.", "The crystal's structure is within 0.1 Å of space group P6_3/mmc.", "The formation energy is relative to bcc Ba, Cr's fitted energy, rhombohedral Sb and O₂'s fitted energy.", "Our list of phases has no other structure of this formula, so none was compared.", "In our tests on oxides, the gap in r²SCAN with a U missed measured ones by 0.5 eV on average, and was about as often too wide as too narrow.", "r²SCAN+U can choose the wrong magnetic order, or give one to a crystal that really has none.", "With a U, an order of the d orbitals can distort a crystal far more than it really does."], "caution": "Some of these results are doubtful; see the notes after them.", "values": {"formation_energy_eV_per_atom": -2.593, "energy_above_hull_meV_per_atom": 7, "band_gap_eV": 0.21, "gap_is_direct": true, "least_direct_gap_eV": 0.21, "density_g_per_cm3": 6.5, "volume_Å3_per_atom": 13.32, "magnetic_order": "ferromagnetic", "kind_of_order_is_decided_in_this_method": true, "net_moment_μB_per_formula_unit": 5.0, "formation_energy_with_spin_orbit_eV_per_atom": -2.59, "band_gap_with_spin_orbit_eV": 0.21, "dimensions_of_bonding": 3, "is_polar": false, "nearest_neighbours_Å": {"Cr–O": 1.91, "Sb–O": 1.98, "Ba–O": 2.84}, "neighbours": {"Ba1 and Ba2": "12 O at 2.84 to 3.00 Å", "Cr": "6 O at 1.91 to 2.02 Å [CrO₆ octahedron, angles 80 to 94°]", "Sb": "6 O (4 at 1.98 and 2 at 2.00 Å) [SbO₆ octahedron]", "O1, O2 and O3": "2 Cr at 1.91 to 1.94 Å (83 to 84° apart) and 4 Ba at 2.84 to 2.89 Å", "O4, O5 and O6": "1 Cr at 1.98 to 2.02 Å, 1 Sb at 1.98 to 2.00 Å (Cr–O–Sb 178 to 179°) and 4 Ba at 2.87 to 3.00 Å"}, "shortest_distances_of_other_pairs_Å": {"Cr–Cr": 2.56, "Ba–Cr": 3.41, "Ba–Sb": 3.51, "Ba–Ba": 3.93, "Cr–Sb": 3.98}, "lowest_mixture_of_other_formulas": [{"formula": "Ba2CrSbO6", "space_group": "Fm-3m", "share_of_atoms": 0.667, "formation_energy_eV_per_atom": -2.571, "structure_is_by_analogy": true}, {"formula": "Ba3Cr2O8", "space_group": "C2", "share_of_atoms": 0.217, "formation_energy_eV_per_atom": -2.686, "structure_is_from": "the Materials Project"}, {"formula": "BaCr2O4", "space_group": "Pmmn", "share_of_atoms": 0.117, "formation_energy_eV_per_atom": -2.611, "structure_is_from": "the Materials Project"}], "energy_above_that_mixture_meV_per_atom": 7}, "structure": {"cell": {"a": 14.053, "b": 9.942, "c": 5.72}, "sites": [["Ba", "4b", 0.25, 0.0016, 0], ["Ba", "8c", 0.0959, 0.1669, 0.4965], ["Cr", "8c", 0.1588, 0.3344, 0.999], ["Sb", "4a", 0, 0, 0.9971], ["O", "4b", 0.25, 0.2602, 0.2181], ["O", "4b", 0.25, 0.2628, 0.7838], ["O", "4b", 0.25, 0.4808, 0.9973], ["O", "8c", 0.0804, 0.4174, 0.2478], ["O", "8c", 0.081, 0.1635, 0.9962], ["O", "8c", 0.0811, 0.4182, 0.7425]], "relaxed_in": "r²SCAN+U (U = 1 eV on Cr)", "before_relaxation": {"source": "a guess, made by putting other elements into another crystal's structure, and relaxing or resizing it with learned potentials", "space_group": "P6_3/mmc", "cell": {"a": 5.718, "c": 14.001}, "sites": [["Ba", "2b", 0, 0, 0.25], ["Ba", "4f", "1/3", "2/3", 0.0956], ["Cr", "4f", "1/3", "2/3", 0.6614], ["Sb", "2a", 0, 0, 0], ["O", "6h", 0.5188, 0.0376, 0.25], ["O", "12k", 0.1649, 0.3298, 0.5814]]}}, "notes_on_the_results": {"notes": ["The crystal's relaxation began in space group P6_3/mmc with 30 atoms in the primitive cell, and didn't keep that symmetry.", "Through its 12 O, Ba1 shares faces with 6 Ba, 6 Cr and 2 Sb, and corners with 12 Ba. Through its 12 O, Ba2 shares faces with 7 Ba, 4 Cr and 3 Sb, and corners with 9 Ba and 3 Cr. Through its 6 O, Cr shares faces with 7 Ba and 1 Cr, and corners with 3 Ba and 3 Sb. Through its 6 O, Sb shares faces with 8 Ba, and corners with 6 Cr.", "Occupations of the d shells' natural orbitals, out of 1 for each spin, with U = 1 eV on Cr: Cr, majority 0.98, 0.97, 0.73, 0.36, 0.34 and minority 0.27 × 2, 0.13 × 2, 0.12.", "The electrons with a U may settle in several states, and this is the lowest that a search found in this cell. The orbitals with a U have less symmetry than the starting structure, and the atoms were free to follow.", "The band gap is direct, at a point near k = (0.46, 0.59, 0.18). Both edges of the gap belong to the majority spin. The conduction bands are as low at a point near k = (0.17, 0.63, 0.19), to within 0.01 eV. Here k is in the reciprocal axes of the conventional cell.", "Spin–orbit coupling changes the gap by at most a third, and on average narrows the direct gaps by under a third of the least one, so the bands are taken not to be inverted by it."]}, "run_times": {"relaxation_and_ground_state": ["The learned potential PET-OMat, first guess at the structure, which DFT may not use (30 atoms): 17 s on 4 vCPUs (AMD EPYC).", "r²SCAN+U single point, 17 runs (30 atoms): from 26 s (16 k-points, spin-polarised, light settings) to 1.7 min (32 k-points, spin-polarised) on 4 vCPUs (AMD EPYC), summing to 16 min.", "r²SCAN+U single point, 15 runs (spin-polarised): from 22 s (30 atoms, 48 k-points, light settings) to 80 s (60 atoms, 36 k-points, light settings) on 16 vCPUs (AMD EPYC), summing to 11 min.", "r²SCAN+U search for the lowest filling of the orbitals, 3 runs (30 atoms, 9 k-points, spin-polarised, light settings): 51 s to 7.5 min each on 4 vCPUs (AMD EPYC), summing to 12 min.", "r²SCAN+U relaxation, 8 runs (30 atoms, spin-polarised): from 53 s (50 k-points, 6 steps) to 14 min (147 k-points, 14 steps) on 16 vCPUs (AMD EPYC), summing to 27 min.", "r²SCAN+U single point with band energies, 4 runs (30 atoms, spin-polarised): from 32 s (30 k-points, bands at 18 k-points) to 97 s (147 k-points, bands at 78 k-points) on 16 vCPUs (AMD EPYC), summing to 4.7 min.", "r²SCAN+U+SOC single point with band energies, 2 runs (30 atoms, 30 k-points): 55 s (bands at 18 k-points) and 1.9 min (with a search for the band edges over many further k-points) on 16 vCPUs (AMD EPYC).", "Together these used 14 vCPU-hours."]}}